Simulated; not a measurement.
{"formula": "YHfCu2Ga2", "space_group": "P-6m2", "property": "relaxed structure and formation energy", "method": {"name": "r²SCAN", "program": "dft", "known_error": "On alloys and other crystals with few anions or none in our tests, it missed measured formation enthalpies by 0.05 eV per atom and volumes by 1.5% on average. Its competing phases and elements may have used any of our builds. Put on one zero, their energies agreed within 0.13 meV per atom in nine of ten, but about one magnetic run in fifty ended in another state."}, "notes": ["A learned potential took the relaxation's first steps, and DFT finished it. No distortion of lower symmetry was looked for, except any that an order of spins or orbitals brings, so the crystal may be unstable against one.", "The values with spin–orbit coupling rest on a further run, with no atom moved and the spins started along c. All the others leave it out.", "The hull is built from a list of measured and predicted phases of these elements, in the same method. Most of those were relaxed by a learned potential and then loosely by DFT, which in a few left the potential's cell as it was.", "In our tests the cohesive energies of 22 transition metals missed by 0.4 eV per atom on average, and a compound carries its elements' errors in proportion.", "The states at the Fermi level are averaged over about 0.1 eV.", "The formation energy is relative to hcp Y (ferromagnetic in r²SCAN, unlike the real metal; the moments lower that metal by about 40 meV per Y atom), hcp Hf, fcc Cu and α-Ga.", "Our list of phases has no other structure of this formula, so none was compared."], "caution": "Some of these results are doubtful; see the notes after them.", "structure": {"cell": {"a": 4.223, "c": 6.866}, "sites": [["Y", "1a", 0, 0, 0], ["Hf", "1b", 0, 0, 0.5], ["Cu", "2h", "1/3", "2/3", 0.3031], ["Ga", "2i", "2/3", "1/3", 0.2747]], "relaxed_in": "r²SCAN", "before_relaxation": {"source": "a calculated one from the Open Quantum Materials Database", "space_group": "P-6m2", "cell": {"a": 4.282, "c": 6.738}, "sites": [["Y", "1a", 0, 0, 0], ["Hf", "1b", 0, 0, 0.5], ["Cu", "2h", "1/3", "2/3", 0.2898], ["Ga", "2i", "2/3", "1/3", 0.278]]}}, "values": {"formation_energy_eV_per_atom": -0.518, "energy_above_hull_meV_per_atom": 6, "cohesive_energy_eV_per_atom": 4.51, "band_gap_eV": 0.0, "states_at_fermi_level_per_eV_per_atom": 0.42, "unenhanced_sommerfeld_coefficient_mJ_per_K2_per_mol_of_atoms": 1.0, "density_g_per_cm3": 8.36, "volume_Å3_per_atom": 17.67, "magnetic_order": "ferromagnetic", "kind_of_order_is_decided_in_this_method": true, "net_moment_μB_per_formula_unit": 0.71, "formation_energy_with_spin_orbit_eV_per_atom": -0.518, "band_gap_with_spin_orbit_eV": 0.0, "states_at_fermi_level_with_spin_orbit_per_eV_per_atom": 0.44, "dimensions_of_bonding": 3, "is_polar": false, "nearest_neighbours_Å": {"Cu–Ga": 2.45, "Hf–Cu": 2.79, "Y–Ga": 3.08}, "neighbours": {"Y": "6 Ga at 3.08 Å, 6 Cu at 3.21 Å and 2 Hf at 3.43 Å", "Hf": "6 Cu at 2.79 Å, 6 Ga at 2.89 Å and 2 Y at 3.43 Å", "Cu": "3 Ga at 2.45 Å, 1 Cu at 2.70 Å, 3 Hf at 2.79 Å and 3 Y at 3.21 Å", "Ga": "3 Cu at 2.45 Å, 3 Hf at 2.89 Å, 3 Y at 3.08 Å and 1 Ga at 3.09 Å"}, "lowest_mixture_of_other_formulas": [{"formula": "HfCuGa", "space_group": "P6_3mc", "share_of_atoms": 0.5, "formation_energy_eV_per_atom": -0.467, "structure_is_from": "Alexandria"}, {"formula": "YCuGa", "space_group": "Pnma", "share_of_atoms": 0.5, "formation_energy_eV_per_atom": -0.58, "structure_is_from": "Alexandria"}], "energy_above_that_mixture_meV_per_atom": 6}, "notes_on_the_results": {"notes": ["DFT often gives a metal weak moments that the real one lacks, so this one's may not be real."]}, "run_times": {"relaxation_and_ground_state": ["The learned potential PET-MAD, first guess at the structure, which DFT may not use (6 atoms): 10 s on 4 vCPUs (AMD EPYC).", "r²SCAN single point, 10 runs: from 6 s (6 atoms, 405 k-points, light settings) to 69 s (12 atoms, 243 k-points, spin-polarised, light settings) on 4 vCPUs (AMD EPYC), summing to 3.4 min.", "r²SCAN single point, 2 runs (12 atoms, spin-polarised, light settings): 43 s (300 k-points) and 53 s (250 k-points) on 16 vCPUs.", "r²SCAN relaxation, 2 runs (6 atoms): 16 s (1,008 k-points, 7 steps) and 26 s (486 k-points, spin-polarised, 8 steps) on 16 vCPUs (AMD EPYC).", "r²SCAN single point with band energies (6 atoms, 1,008 k-points, bands at 188 k-points, spin-polarised): 21 s on 16 vCPUs (AMD EPYC).", "r²SCAN single point with density of states (6 atoms, 245 k-points, 1,960-point k-mesh for the density of states, spin-polarised): 27 s on 4 vCPUs (AMD EPYC).", "r²SCAN+SOC single point with density of states (6 atoms, 245 k-points, 1,960-point k-mesh for the density of states): 29 s on 16 vCPUs (AMD EPYC).", "Together these used 66 vCPU-minutes."]}}